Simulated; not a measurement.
{"reaction": "[Zr(C₂H₃O₂)(OH)(H₂O)₅]²⁺ + H₂O ⇌ [Zr(C₂H₃O₂)(OH)₂(H₂O)₅]⁺ + H⁺", "what": "Loss of a proton from Zr(IV) with 1 × acetate, at a net charge of +2", "ligand": {"name": "acetate", "as_a_neutral_molecule": "C₂H₄O₂", "SMILES_without_its_movable_protons,_and_with_its_donors_numbered": "[O-:1]C(C)=[O:2]"}, "about": "An equilibrium in water at 25 °C and infinite dilution, of the sort that decides what wet etches, cleans and polishes dissolve and keep in solution. A complex here has one central atom, and is given in its lowest form found, with whatever number of bound waters that has. Ions and ligands are crossed to fill series, so many of these species would really precipitate, polymerise or react further, or form too slowly to be seen, and none of that is considered.", "series": ["Loss of a proton from M(IV) with 1 × acetate, at a net charge of +2", "Loss of a proton from Zr(IV) with 1 × L, at a net charge of +2", "Loss of a proton from Zr(IV) with n × acetate, at a net charge of +2", "Loss of a proton from Zr(IV) with 1 × acetate, at a net charge of q"], "method": {"solvent": "There are two models of the water, both inside a continuum. The fuller one gives each solute 12 explicit outer waters, beyond any that are bound to its centre. The other has no outer waters. The continuum has no hydrogen bonds, and hydrates small or highly charged ions too weakly, so without outer waters a reaction that neutralises charge is often too favourable by many powers of ten.", "structures": "The learned potential OrbMol-v2, with a cheap continuum and corrections from DFT, searched the number of bound waters, the donors, the protons' places, the shape and the conformation. The lowest forms were then relaxed in B3LYP-D4 by PySCF, in C-PCM water with SMD's radii, with def2-SVP on H to F, def2-TZVP on heavier atoms (less the main groups' f functions), and diffuse functions on N, chalcogens and halogens. They were ranked by their free energy in ωB97M-V, the main method, less 8 kJ/mol for each bound water, which is our estimate of its gain from outer waters. The lowest was given outer waters, as were any close second and any likely form with one or two more bound waters, which may last only among outer ones. The lowest of those was then taken, by that method and the potential's vibrations, or by DFT's own where those were in doubt. It's used in every method. The model with no outer waters uses the form from which that cluster was begun, which needn't be its own lowest. Except under its clusters, a species is described below as it is with no outer waters.", "outer_waters": "The learned potential searched about 250 arrangements of the outer waters on that form, and B3LYP-D4 relaxed the whole of the likeliest cluster in which the solute keeps its protons and ligands. Its vibrations are from one-sided differences of DFT's forces, less the potential's estimate of their anharmonic error. A solute X has the chemical potential of X(H₂O)₁₂, less that of (H₂O)₁₂ at a twelfth of the liquid's concentration. One minimum so stands for the liquid's many arrangements. Bound waters may come off as it relaxes, which leaves more than 12 outer ones, and those further ones are subtracted at water's own chemical potential. The solute's conformation isn't searched again among the waters, so it may keep an inner hydrogen bond that they would really open. A free ligand, or an ion with only water's ligands, usually has the mean of two or three independent searches. Any CCSD(T) value with outer waters is ωB97M-V's, plus what CCSD(T) changes in the reaction without them, in which each proton is for this counted as H₃O⁺ less H₂O. There is none if a species has another form among the waters.", "free_energies": "All methods share the terms for nuclear motion: a rigid rotor with B3LYP-D4's unscaled harmonic vibrations, from differences of its forces, with Grimme's free-rotor entropy for modes under about 100 cm⁻¹. Small imaginary wavenumbers, which waters' nearly free turns often give, count as real. The terms include the spin's multiplicity and the symmetry number, which for a complex and its clusters is that of its donors on the nearest ideal polyhedron, halved if it's chiral and its ligand isn't. A linear complex has the whole molecule's, if that is larger. Other forms, conformers and orbital degeneracy aren't counted. Solutes are at 1 mol/L, and water is the pure liquid.", "stand_ins": "So it searched again, with a closed-shell element standing in for the centre, for the outer waters of [Zr(C₂H₃O₂)(OH)(H₂O)₅]²⁺, and for the outer waters of [Zr(C₂H₃O₂)(OH)₂(H₂O)₅]⁺. DFT relaxed both results with the real element, and the second was taken if it was clearly lower or a new form.", "energies": "Final energies are single points by PySCF, in the def2-TZVPD basis with density fitting, in SMD's continuum of water at 25 °C, with SMD18's radii for Br and I and at least 2 Å for each metal. Elements past Kr have def2's scalar-relativistic core potentials, and there is no other relativity, no spin–orbit coupling and no counterpoise correction. The second continuum is C-PCM, with 1.2 times the van der Waals radii (1.32 Å for H, and at least 2.4 Å for metals) and no surface tensions. The values in a vacuum are on the same structures. There most ions with two or more negative charges don't bind their last electrons, which only the basis holds in. CCSD(T) is a composite estimate of its basis limit in a vacuum, with ωB97M-V's solvation energy added: Hartree–Fock in quadruple zeta, MP2's correlation extrapolated from triple and quadruple zeta (both by PySCF), and Psi4's DLPNO-CCSD(T) less its local MP2 in triple zeta, with its normal cut-offs, but for a tight one on pairs and looser ones on triples. The bases are jun-cc-pV(n+d)Z for H, B to F and Al to Cl, cc-pwCVnZ for the d block, and aug-cc-pwCVnZ less its highest diffuse shell for the heavier p block, with core potentials from Cu on. The d block's outer cores and the heavier p block's d shells are correlated, and other cores are frozen. On 14 small reactions of ours, the local approximation was 0.014 eV (0.6% of their mean size) from canonical CCSD(T) on average, and at most 0.04 eV (3%), and bound every complex a little too weakly. ", "water": "With outer waters, a water molecule's chemical potential is the step from (H₂O)₁₂ to (H₂O)₁₃, by the means of about 16 searches of each. Without them, it's that of one molecule in the continuum, at 55.34 mol/L.", "protons": "With outer waters, the proton's chemical potential is calculated, as the step from (H₂O)₁₂ to H⁺(H₂O)₁₂. Without them it isn't calculated: its hydration free energy is −1112.5 kJ/mol, which Tissandier and colleagues derived from measurements (as given by Kelly, Cramer and Truhlar, J. Phys. Chem. B 111, 408).", "properties": "Charges, spins and Wiberg's bond orders are of ωB97M-V's orbitals in SMD, in intrinsic atomic orbitals that are built on the free atoms' Hartree–Fock orbitals. The frontier levels are that calculation's too, where the lowest empty one is often a diffuse state, and the dipole is about the centre of mass.", "tests": "Of 464 species that were searched again with twice the starts, 13 came out over 14 kJ/mol lower with outer waters, which is 2.5 powers of ten in a constant, and 13 as much higher. The largest fall was 25 kJ/mol. Of 925 searches of outer waters on ions that had several, 1 ended over 25 kJ/mol above their middle one, or the lower of two. Such a stray is left out, but wouldn't be noticed in a complex with a ligand, which nearly always has only one. In 189 reactions with no outer waters, ωB97M-V/def2-QZVPPD was 2.9 kJ/mol from the main method on average (4.2% of their free energies' mean size). In 189 reactions with no outer waters, ωB97M-V by Psi4 was 0.9 kJ/mol from the main method on average (1.3% of their free energies' mean size).", "runs": "The runs below include those on rival forms, whose warnings needn't apply to the forms that are used."}, "results": [{"model": "with 12 outer waters", "equation": "[Zr(C₂H₃O₂)(OH)(H₂O)₅]²⁺ + H₂O ⇌ [Zr(C₂H₃O₂)(OH)₂(H₂O)₅]⁺ + H⁺", "known_error": "Against 183 pKa values of complexes and oxoacids that were measured, or follow from measured constants, ωB97M-V's values with 12 outer waters were 1.6 powers of ten off on average (26% of their mean size), with a mean error of −0.3. The other methods' average misses were: PBE0-D3(BJ) 2.2, r²SCAN-D4 2.6, CCSD(T) 2.1 (on 81). Between like-charged cases that differ only in the ion or the ligand, the 1548 changes were off by 55% of their measured mean size, and 90% of the 1221 of a power of ten or more had the right sign. Within one oxidation state, the 563 changes were off by 80% of their measured mean size, and 85% of the 362 of a power of ten or more had the right sign. The check of ωB97M-V, whose marks were 2 powers of ten, 50% and 85%, was missed. For the 27 with this case's charges, the mean error was −0.4, with a standard deviation of 1.6. For the 2 with this ion, the mean error was −2.1. Too few have this ligand to give an error for those.", "scatter": "Independent searches of one solute's outer waters scatter by about 6 kJ/mol, which here is a standard deviation of about 1.4 in the value.", "pKa": {"ωB97M-V": 3.8, "PBE0-D3(BJ)": 3.5, "r²SCAN-D4": 1.9, "CCSD(T)": 4.4}, "agreement": "The 4 methods agree in sign, and span 2.5, or 66% of ωB97M-V's value. They share the structures and the model of the water, whose errors aren't in that spread."}, {"model": "with no outer waters", "equation": "[Zr(C₂H₃O₂)(OH)(H₂O)₅]²⁺ + H₂O ⇌ [Zr(C₂H₃O₂)(OH)₂(H₂O)₅]⁺ + H⁺", "known_error": "Against 184 pKa values of complexes and oxoacids that were measured, or follow from measured constants, ωB97M-V's values with no outer waters were 3.7 powers of ten off on average (61% of their mean size), with a mean error of −1.6. The other methods' average misses were: PBE0-D3(BJ) 3.7, r²SCAN-D4 3.6, LC-ωPBE-D3(BJ) 3.8, CCSD(T) 4.3 (on 98). Between like-charged cases that differ only in the ion or the ligand, the 1583 changes were off by 91% of their measured mean size, and 87% of the 1256 of a power of ten or more had the right sign. Within one oxidation state, the 564 changes were off by 118% of their measured mean size, and 85% of the 363 of a power of ten or more had the right sign. The check of ωB97M-V, whose marks were 2 powers of ten, 50% and 85%, was missed. For the 27 with this case's charges, the mean error was −3.1, with a standard deviation of 2.6. For the 2 with this ion, the mean error was −3.8. Too few have this ligand to give an error for those.", "pKa": {"ωB97M-V": 2.3, "PBE0-D3(BJ)": 4.1, "r²SCAN-D4": 2.6, "LC-ωPBE-D3(BJ)": 5.4, "CCSD(T)": 4.5}, "agreement": "The 5 methods agree in sign, and span 3.1, or 135% of ωB97M-V's value. They share the structures and the model of the water, whose errors aren't in that spread.", "in_another_continuum": {"ωB97M-V in C-PCM": -2.5}}], "free_energy's_parts_kJ_per_mol": {"ωB97M-V energy in a vacuum": 584.4, "ωB97M-V SMD solvation": 555.2, "the protons' cited hydration": -1112.5, "B3LYP-D4 nuclear motion, with spin and symmetry": -14.1, "total with no outer waters": 12.9, "ωB97M-V change to the model with outer waters": 8.6, "total with 12 outer waters": 21.5}, "species": [{"species": "[Zr(C₂H₃O₂)(OH)(H₂O)₅]²⁺", "spin": "singlet", "coordination_number": 8, "shape": "dodecahedral", "bonds_to_the_centre": [{"donor": "carboxyl O of C₂H₃O₂", "B3LYP-D4_lengths_Å": [2.225, 2.332], "ωB97M-V_bond_orders": [0.41, 0.32]}, {"donor": "OH", "B3LYP-D4_lengths_Å": [1.969], "ωB97M-V_bond_orders": [0.97]}, {"donor": "H₂O", "B3LYP-D4_lengths_Å": [2.25, 2.253, 2.279, 2.29, 2.293], "ωB97M-V_bond_orders": [0.38, 0.38, 0.36, 0.35, 0.35]}], "ωB97M-V_charges_e": {"Zr": 1.8, "C₂H₃O₂": -0.51, "H₂O, on average": 0.22, "OH": -0.38}, "most_positive_proton": {"on": "O", "ωB97M-V_charge_e": 0.448, "B3LYP-D4_bond_length_Å": 0.972}, "ωB97M-V_levels_eV": {"highest filled": -11.31, "lowest empty": 0.389}, "ωB97M-V_dipole_D": 6.64, "ωB97M-V_SMD_solvation_energy_kJ_per_mol": -898.5, "CCSD_T1_diagnostic": 0.0149, "B3LYP-D4_zero_point_energy_kJ_per_mol": 491.0, "symmetry_number": 1, "searched": {"relaxations by the learned potential": 352, "constitutions ranked by DFT": 41, "forms that DFT began to relax": 11}, "other_forms": [{"form": "[Zr(C₂H₃O₂)(OH)(H₂O)₄]²⁺", "spin": "singlet", "shape": "pentagonal bipyramidal", "donors": {"carboxyl O of C₂H₃O₂": 2, "H₂O": 4, "OH": 1}, "free_energy_above_it_with_no_outer_waters_kJ_per_mol": {"ωB97M-V": 0.1, "PBE0-D3(BJ)": -6.3, "r²SCAN-D4": 1.7, "LC-ωPBE-D3(BJ)": -6.2}}, {"form": "[Zr(C₂H₃O₂)(OH)(H₂O)₆]²⁺", "spin": "singlet", "shape": "dodecahedral", "donors": {"carboxyl O of C₂H₃O₂": 1, "H₂O": 6, "OH": 1}, "free_energy_above_it_with_no_outer_waters_kJ_per_mol": {"ωB97M-V": 21.4, "PBE0-D3(BJ)": 18.1, "r²SCAN-D4": 17.1, "LC-ωPBE-D3(BJ)": 22.6}}], "B3LYP-D4_harmonic_wavenumbers_cm⁻¹": "34 45 58 64 79 103 109 129 150 155 166 176 180 182 189 212 214 241 253 267 278 285 293 309 318 337 340 366 378 396 416 421 458 494 593 611 613 617 625 649 657 714 973 1010 1049 1344 1386 1415 1474 1542 1556 1559 1569 1571 1582 3046 3132 3176 3730 3731 3731 3733 3735 3807 3808 3811 3812 3813 3814", "B3LYP-D4_atoms_Å": "Zr 0.000 0.000 0.000; O 2.000 0.969 0.103; C 2.185 0.736 1.354; C 3.451 1.146 2.027; O 1.254 0.127 1.961; H 4.237 0.428 1.735; H 3.759 2.141 1.677; H 3.338 1.129 3.118; O -0.867 1.715 1.176; O -1.174 -1.064 1.639; O -1.619 -0.579 -0.961; O 0.999 -0.600 -1.975; O 1.006 -2.002 0.210; O -0.245 1.838 -1.343; H -1.229 1.571 2.066; H -1.448 2.346 0.719; H -2.142 -1.082 1.546; H -0.982 -0.846 2.567; H -1.848 -0.456 -1.894; H 1.850 -0.173 -2.175; H 0.455 -0.514 -2.775; H 0.764 -2.582 0.952; H 1.086 -2.557 -0.584; H 0.555 2.373 -1.484; H -0.623 1.678 -2.224", "forms_compared_with_outer_waters": {"about": "Each is from its own search, and as DFT left it. Their free energies are by ωB97M-V and B3LYP-D4's vibrations, since the learned potential's were in doubt here.", "forms": [{"form": "[Zr(C₂H₃O₂)(OH)(H₂O)₅]²⁺", "spin": "singlet", "shape": "dodecahedral", "donors": {"carboxyl O of C₂H₃O₂": 2, "H₂O": 5, "OH": 1}, "free_energy_kJ_per_mol": 0}, {"form": "[Zr(C₂H₃O₂)(OH)(H₂O)₄]²⁺", "spin": "singlet", "shape": "pentagonal bipyramidal", "donors": {"carboxyl O of C₂H₃O₂": 2, "H₂O": 4, "OH": 1}, "free_energy_kJ_per_mol": 7}, {"form": "[Zr(C₂H₃O₂)(OH)(H₂O)₆]²⁺", "spin": "singlet", "shape": "square antiprismatic", "donors": {"carboxyl O of C₂H₃O₂": 1, "H₂O": 6, "OH": 1}, "free_energy_kJ_per_mol": 14}]}, "its_clusters_with_outer_waters": [{"hydrogen_bonds_given_to_the_outer_waters": 10, "hydrogen_bonds_taken_from_them": 4, "ωB97M-V_charge_on_them_e": 0.59, "B3LYP-D4_bonds_to_the_centre_Å": {"carboxyl O of C₂H₃O₂": [2.266, 2.355], "OH": [2.04], "H₂O": [2.207, 2.22, 2.249, 2.285, 2.287]}, "ωB97M-V_chemical_potential_less_that_with_no_outer_waters_kJ_per_mol": -44.9}], "the_first_cluster's_B3LYP-D4_atoms_Å": "Zr 0.000 0.000 0.000; O 2.254 0.075 0.218; C 2.273 -0.268 1.453; C 3.560 -0.355 2.201; O 1.152 -0.503 1.992; H 4.290 -0.934 1.615; H 3.962 0.665 2.314; H 3.412 -0.804 3.190; O -0.007 1.811 1.283; O -1.582 -0.551 1.557; O -1.783 0.336 -0.932; O 0.653 -0.818 -1.990; O 0.079 -2.201 0.146; O 0.510 1.836 -1.261; H -0.364 1.684 2.201; H -0.455 2.630 0.919; H -2.486 -0.462 1.216; H -1.543 -0.003 2.396; H -1.739 0.767 -1.811; H 1.411 -0.391 -2.481; H -0.037 -1.002 -2.678; H -0.001 -2.618 1.043; H -0.361 -2.805 -0.526; H 1.467 2.054 -1.373; H 0.089 1.831 -2.154; O -1.178 -3.754 -1.576; H -1.970 -3.186 -1.737; H -1.515 -4.548 -1.134; O -1.211 -1.161 -3.936; H -1.996 -1.492 -3.440; H -1.042 -1.797 -4.647; O 3.222 2.042 -1.376; H 3.821 2.763 -1.128; H 3.224 1.396 -0.637; O -3.673 2.441 3.009; H -4.463 1.985 3.337; H -3.665 2.278 2.036; O -3.044 -1.815 -2.012; H -4.011 -1.784 -1.977; H -2.708 -1.039 -1.493; O -0.466 0.610 6.044; H -0.896 -0.166 6.437; H -0.611 1.320 6.690; O -1.401 3.920 0.472; H -2.230 3.408 0.313; H -1.136 4.255 -0.398; O 2.685 0.233 -3.382; H 3.007 0.970 -2.816; H 2.349 0.659 -4.185; O -1.326 1.176 3.513; H -2.188 1.662 3.507; H -1.065 0.994 4.448; O -3.455 2.120 0.271; H -2.904 1.413 -0.158; H -4.237 2.230 -0.291; O -1.078 1.529 -3.433; H -1.132 0.650 -3.870; H -1.582 2.149 -3.980; O 0.228 -3.054 2.711; H -0.606 -3.058 3.206; H 0.604 -2.164 2.860"}, {"species": "[Zr(C₂H₃O₂)(OH)₂(H₂O)₅]⁺", "spin": "singlet", "coordination_number": 8, "shape": "dodecahedral", "bonds_to_the_centre": [{"donor": "carboxyl O of C₂H₃O₂", "B3LYP-D4_lengths_Å": [2.191], "ωB97M-V_bond_orders": [0.45]}, {"donor": "OH", "B3LYP-D4_lengths_Å": [2.014, 2.028], "ωB97M-V_bond_orders": [0.84, 0.81]}, {"donor": "H₂O", "B3LYP-D4_lengths_Å": [2.318, 2.346, 2.351, 2.377, 2.41], "ωB97M-V_bond_orders": [0.32, 0.32, 0.31, 0.29, 0.27]}], "ωB97M-V_charges_e": {"Zr": 1.74, "C₂H₃O₂": -0.57, "H₂O, on average": 0.15, "OH, on average": -0.47}, "most_positive_proton": {"on": "O", "ωB97M-V_charge_e": 0.438, "B3LYP-D4_bond_length_Å": 0.972}, "ωB97M-V_levels_eV": {"highest filled": -10.53, "lowest empty": 0.499}, "ωB97M-V_dipole_D": 10.33, "ωB97M-V_SMD_solvation_energy_kJ_per_mol": -374.2, "CCSD_T1_diagnostic": 0.0152, "B3LYP-D4_zero_point_energy_kJ_per_mol": 526.9, "symmetry_number": 0.5, "searched": {"relaxations by the learned potential": 176, "constitutions ranked by DFT": 26, "forms that DFT began to relax": 9}, "other_forms": [{"form": "[Zr(C₂H₃O₂)(OH)₂(H₂O)₄]⁺", "spin": "singlet", "shape": "dodecahedral", "donors": {"carboxyl O of C₂H₃O₂": 2, "OH": 2, "H₂O": 4}, "free_energy_above_it_with_no_outer_waters_kJ_per_mol": {"ωB97M-V": -17.6, "PBE0-D3(BJ)": -14.0, "r²SCAN-D4": -13.3, "LC-ωPBE-D3(BJ)": -18.8}}, {"form": "[Zr(C₂H₃O₂)(OH)₂(H₂O)₃]⁺", "spin": "singlet", "shape": "octahedral", "donors": {"carboxyl O of C₂H₃O₂": 1, "H₂O": 3, "OH": 2}, "free_energy_above_it_with_no_outer_waters_kJ_per_mol": {"ωB97M-V": -21.1, "PBE0-D3(BJ)": -33.0, "r²SCAN-D4": -19.1, "LC-ωPBE-D3(BJ)": -33.3}}, {"form": "[Zr(C₂H₃O₂)(OH)₂(H₂O)₂]⁺", "spin": "singlet", "shape": "octahedral", "donors": {"carboxyl O of C₂H₃O₂": 2, "H₂O": 2, "OH": 2}, "free_energy_above_it_with_no_outer_waters_kJ_per_mol": {"ωB97M-V": -8.5, "PBE0-D3(BJ)": -17.2, "r²SCAN-D4": -2.0, "LC-ωPBE-D3(BJ)": -20.6}}], "B3LYP-D4_harmonic_wavenumbers_cm⁻¹": "33 49 68 76 83 102 113 128 136 146 162 168 178 184 196 208 213 215 221 226 244 263 269 283 284 309 313 330 353 380 409 427 449 494 505 511 554 568 579 593 596 614 634 659 702 768 931 1025 1045 1052 1339 1406 1422 1429 1545 1554 1573 1579 1582 1631 2972 3045 3126 3166 3733 3738 3740 3747 3793 3806 3817 3820 3823 3824 3830", "B3LYP-D4_atoms_Å": "Zr 0.000 0.000 0.000; O 0.086 -3.128 1.860; C 1.029 -2.327 2.049; C 2.212 -2.712 2.900; O 1.058 -1.143 1.541; H 2.347 -1.965 3.697; H 3.121 -2.692 2.277; H 2.084 -3.710 3.336; O -1.614 -1.550 0.704; O 2.280 -0.048 -0.669; O 1.287 1.452 1.429; O -1.300 1.020 1.626; O 0.166 -1.438 -1.400; O -2.056 0.349 -1.084; O 0.129 1.695 -1.106; H 0.968 2.173 -1.165; H 2.838 -0.429 0.031; H 1.865 2.099 0.995; H -0.622 -1.938 -1.658; H -0.912 1.842 1.970; H -2.250 1.282 -1.271; H -1.075 -2.282 1.143; H 1.863 0.922 2.007; H -2.864 -0.034 -0.705; H -2.239 1.200 1.456; H -2.236 -1.244 1.383; H 2.365 -0.656 -1.422", "forms_compared_with_outer_waters": {"about": "Each is from its own search, and as DFT left it. Their free energies are by ωB97M-V and the learned potential's vibrations, and are unsure by about 10 kJ/mol. ", "forms": [{"form": "[Zr(C₂H₃O₂)(OH)₂(H₂O)₅]⁺", "spin": "singlet", "shape": "dodecahedral", "donors": {"carboxyl O of C₂H₃O₂": 1, "H₂O": 5, "OH": 2}, "free_energy_kJ_per_mol": 0}, {"form": "[Zr(C₂H₃O₂)(OH)₂(H₂O)₄]⁺", "spin": "singlet", "shape": "dodecahedral", "donors": {"carboxyl O of C₂H₃O₂": 2, "OH": 2, "H₂O": 4}, "free_energy_kJ_per_mol": 10}, {"form": "[Zr(C₂H₃O₂)(OH)₂(H₂O)₃]⁺", "spin": "singlet", "shape": "octahedral", "donors": {"carboxyl O of C₂H₃O₂": 1, "H₂O": 3, "OH": 2}, "free_energy_kJ_per_mol": 14}]}, "its_clusters_with_outer_waters": [{"hydrogen_bonds_given_to_the_outer_waters": 10, "hydrogen_bonds_taken_from_them": 5, "ωB97M-V_charge_on_them_e": 0.25, "B3LYP-D4_bonds_to_the_centre_Å": {"carboxyl O of C₂H₃O₂": [2.159], "OH": [2.074, 2.093], "H₂O": [2.236, 2.32, 2.344, 2.367, 2.387]}, "ωB97M-V_chemical_potential_less_that_with_no_outer_waters_kJ_per_mol": -34.3}], "the_first_cluster's_B3LYP-D4_atoms_Å": "Zr 0.000 0.000 0.000; O 0.648 -2.909 2.206; C 1.607 -2.356 1.623; C 3.019 -2.830 1.849; O 1.461 -1.360 0.822; H 3.572 -2.044 2.387; H 3.523 -2.977 0.883; H 3.040 -3.756 2.435; O -1.310 -1.584 1.126; O 1.690 0.173 -1.648; O 1.850 1.231 0.872; O -0.476 0.805 2.030; O -0.446 -1.395 -1.469; O -2.278 0.374 -0.225; O -0.309 1.884 -0.859; H 0.485 2.396 -1.102; H 2.424 -0.492 -1.596; H 1.943 2.133 0.528; H -1.326 -1.804 -1.425; H -0.261 1.750 2.265; H -2.493 1.173 -0.728; H -0.685 -2.162 1.656; H 2.735 0.802 0.717; H -2.782 -0.370 -0.658; H -1.356 0.590 2.435; H -1.973 -1.215 1.744; H 1.288 0.045 -2.545; O -0.155 3.391 2.636; H 0.716 3.761 2.429; H -0.741 3.667 1.890; O -3.951 2.381 1.874; H -4.689 2.267 1.257; H -3.233 2.800 1.340; O 1.425 -3.359 -1.653; H 1.282 -3.807 -2.500; H 0.716 -2.662 -1.602; O -2.921 0.050 2.818; H -3.113 -0.021 3.765; H -3.390 0.865 2.498; O 0.208 -0.381 -3.881; H -0.173 -0.884 -3.117; H -0.343 0.429 -3.903; O -3.448 -0.069 -3.820; H -2.763 0.617 -3.627; H -3.127 -0.525 -4.612; O -1.852 3.578 0.517; H -2.041 4.362 -0.020; H -1.291 2.974 -0.052; O 3.597 -1.753 -1.550; H 4.103 -1.807 -2.374; H 2.885 -2.445 -1.615; O 2.317 2.877 -1.587; H 2.306 1.908 -1.750; H 2.348 3.286 -2.464; O -3.377 -1.615 -1.599; H -4.251 -1.964 -1.372; H -3.485 -1.127 -2.458; O -1.486 1.783 -3.286; H -1.563 2.685 -3.629; H -1.077 1.861 -2.380; O 4.277 0.099 0.457; H 4.133 -0.603 -0.215; H 4.868 0.737 0.029"}], "run_times": ["a search by a learned potential (OrbMol-v2, with a cheap continuum), with single points and forces by B3LYP-D4 in C-PCM water in PySCF, 3 runs (30 to 31 atoms): 696 to 742 s each on 8 vCPUs (Intel Xeon).", "relaxation of the likeliest forms by B3LYP-D4 in C-PCM water, in PySCF, 3 runs (25 to 28 atoms): 458 to 1,237 s each on 8 vCPUs (Intel Xeon).", "a search by a learned potential (OrbMol-v2, with a cheap continuum), with single points by B3LYP-D4 in C-PCM water in PySCF (3 atoms): 18 s on 8 vCPUs (AMD EPYC).", "relaxation of the likeliest forms by B3LYP-D4 in C-PCM water, in PySCF (3 atoms): 17 s on 4 vCPUs (AMD EPYC).", "vibrations by B3LYP-D4 in C-PCM water, in PySCF (3 atoms): 5 s on 4 vCPUs (AMD EPYC).", "def2-TZVPD single points in PySCF, in four functionals in SMD water, and in ωB97M-V also in C-PCM and a vacuum, 11 runs (3 to 28 atoms): 11 to 1,259 s each on 4 vCPUs (AMD EPYC, Intel Xeon).", "vibrations by B3LYP-D4 in C-PCM water, in PySCF, 7 runs (18 to 28 atoms): 341 to 1,095 s each on 16 vCPUs (AMD EPYC, Intel Xeon).", "a search of outer waters by a learned potential (OrbMol-v2, with a cheap continuum), 6 runs (57 to 64 atoms): 667 to 1,745 s each on 32 vCPUs (AMD EPYC, Intel Xeon).", "relaxation with outer waters by B3LYP-D4 in C-PCM water, in PySCF, 8 runs (57 to 61 atoms): 834 to 1,446 s each on 16 vCPUs (AMD EPYC, Intel Xeon).", "a search of outer waters by a learned potential (OrbMol-v2, with a cheap continuum), with a closed-shell stand-in for the centre, 6 runs (57 to 64 atoms): 965 to 2,519 s each on 32 vCPUs (AMD EPYC, Intel Xeon).", "def2-TZVPD single points in PySCF, in three functionals in SMD water, 6 runs (57 to 64 atoms): 794 to 1,874 s each on 32 vCPUs (AMD EPYC, Intel Xeon).", "relaxation with outer waters by B3LYP-D4 in C-PCM water, in PySCF, 4 runs (63 to 64 atoms): 727 to 1,031 s each on 32 vCPUs (AMD EPYC, Intel Xeon).", "vibrations with outer waters by B3LYP-D4 in C-PCM water, in PySCF, 12 runs (58 to 64 atoms): 2,136 to 5,653 s each on 32 vCPUs (AMD EPYC, Intel Xeon)."]}